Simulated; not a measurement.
{"material": "I4₁/amd YSi₂(001) on Cmcm BaPd(010)", "family": "joints between two conductors", "design": {"substrate": "BaPd", "film": "YSi2", "fit": 1}, "method": "One abrupt interface between two stoichiometric slabs in vacuum, at 0 K, with the film strained to the substrate. Indices are on the axes of each space group's standard setting. Each crystal was relaxed beforehand in r²SCAN+rVV10 in VASP. The learned potential PET-MAD ranked its faces and endings, and with D3 chose the arrangement, and but for magnetic metals and some other magnets set the film's thinning and inner displacements and each slab's far face, which DFT holds as they are. r²SCAN+rVV10 in our DFT code (PAW, 480 eV, dipole correction) relaxed up to 6 Å on each side of the interface, and the same atoms of each slab alone, for up to three pairs of endings. The values are those of the pair with the highest work of separation less the cost of its two cuts, which is the potential's less what the bare slabs gain in DFT.", "check_against_measurements": {"summary": "The works were compared with published values for 30 pairs. The 6 pairs of solid elements, whose values rest on estimated surface energies, were 0.27 J/m² off (root mean square), but the 24 of a metal on a carbide, nitride or boride, mostly measured as liquid drops and then raised by 28% (the median by which the solid metals' calculated surface energies exceed their liquids' measured surface tensions), were 1.3 J/m² too high on average, and their differences hardly beat predicting none (1.15 against 1.26 J/m²). The work functions of 41 faces, nearly all of elements, were 0.31 eV off, and 0.11 eV too low on average. Works between other compounds, and the distance, are unchecked. About a fifth of the library was added after this comparison: most of its magnets, ordered alloys and semimetals, every crystal of over 24 atoms, and those with Pr, Nd or a noble gas.", "properties": {"work of separation": {"bar": "missed, with an error in a change of 1.18 J/m², against a bar of 0.45 and 1.44 for predicting no change", "least_change_taken_as_resolved": "1.45 J/m²"}, "contact potential": {"bar": "missed, with an error in a change of 0.41 eV, against a bar of 0.30 and 0.82 for predicting no change", "least_change_taken_as_resolved": "0.45 eV"}}}, "warnings": ["Nothing tests whether the two crystals would react, or whether this interface could be grown. Other faces, endings or oxygen contents can give very different values."], "caution": "Some of these results are doubtful; see the notes after them.", "substrate": {"formula": "BaPd", "space_group": "Cmcm", "lattice_lengths_A": [4.395, 11.812, 4.611], "face": "(010)", "cells_in_the_ending": 1, "outer_planes_before_relaxing": "Ba, Pd at 0.8 Å, Pd at 2.5 Å", "bare_work_function_eV": 2.18}, "film": {"formula": "YSi2", "space_group": "I4_1/amd", "lattice_lengths_A": [3.953, 3.953, 14.593], "face": "(001)", "cells_in_the_ending": 1, "outer_planes_before_relaxing": "Si, Y at 1.2 Å, Si at 2.4 Å", "note": "The lattice lengths are the unstrained crystal's, and the bare levels the strained film's.", "bare_work_function_eV": 4.59}, "fit": "5 cells of YSi₂(001) on 4 of BaPd(010), with [120] along [100], in 81.1 Å² and 92 atoms; the film is strained by +4.3% and −0.6% in the plane and −2.6% along its normal", "values": {"work_of_separation_J_per_m2": 1.45, "shortest_distance_across_A": 2.34, "contact_potential_eV": 2.41}, "standard_errors": {}, "definitions": {"work_of_separation_J_per_m2": "The energy to part the interface into two relaxed slabs, with the film still strained.", "shortest_distance_across_A": "The shortest distance between an atom of the substrate and one of the film.", "contact_potential_eV": "The film's work function less the substrate's, on the bare faces that join."}, "search": ["the learned potential PET-MAD, with D3's dispersion, relaxed 32 placings, and has a work of separation of 1.17 J/m² for this one", "BaPd ends, before relaxing and in one cell of its face, in Ba, Pd at 0.8 Å, Pd at 2.5 Å", "YSi₂ ends, before relaxing and in one cell of its face, in Si, Y at 1.2 Å, Si at 2.4 Å"], "other_endings": [], "bonding": "shortest distance across 2.34 Å (Si–Pd, the film's atom first); contacts within 1.17 times their covalent radii and 0.7 Å of both atoms' shortest: Si–Pd 2.5 per nm² at 2.34–2.41 Å, Si–Ba 6.2 per nm² at 3.13–3.68 Å, Y–Ba 2.5 per nm² at 3.83 Å", "structure": {"cell_A": [[8.789, 0.0, 0.0], [0.0, 9.222, 0.0], [0.0, 0.0, 38.4]], "symbols": "Ba Pd Pd Ba Ba Pd Pd Ba Ba Pd Pd Ba Ba Pd Pd Ba Ba Pd Pd Ba Ba Pd Pd Ba Ba Pd Pd Ba Ba Pd Pd Ba Si Y Si Si Y Si Si Y Si Si Y Si Si Y Si Si Y Si Si Y Si Si Y Si Si Y Si Si Y Si Si Y Si Si Y Si Si Y Si Si Y Si Si Y Si Si Y Si Si Y Si Si Y Si Si Y Si Si Y Si", "substrate_atoms": 32, "positions_from_the_learned_potential_A": [[2.2, 1.16, 7.04], [8.79, 3.47, 8.02], [0.0, 1.16, 9.52], [2.19, 3.46, 10.36], [8.77, 1.13, 12.79], [2.23, 3.73, 13.81], [2.21, 1.18, 14.74], [4.52, 3.52, 16.07], [2.2, 5.77, 7.04], [8.79, 8.08, 8.02], [0.0, 5.77, 9.52], [2.19, 8.07, 10.36], [8.78, 5.75, 13.03], [2.12, 7.87, 13.75], [2.13, 5.86, 15.76], [4.24, 8.16, 16.08], [6.59, 1.16, 7.04], [4.39, 3.47, 8.02], [4.4, 1.16, 9.52], [6.59, 3.46, 10.36], [4.41, 1.16, 12.78], [6.67, 3.64, 13.76], [6.58, 1.12, 14.8], [0.21, 3.24, 16.26], [6.59, 5.77, 7.04], [4.39, 8.08, 8.02], [4.4, 5.77, 9.52], [6.59, 8.07, 10.36], [4.41, 5.78, 12.95], [6.55, 7.77, 13.87], [6.73, 5.63, 15.82], [8.61, 8.16, 16.28], [3.61, 7.48, 31.36], [6.25, 6.55, 30.3], [3.61, 7.47, 29.08], [4.49, 5.63, 27.9], [5.36, 8.4, 26.7], [4.49, 5.63, 25.61], [6.24, 6.55, 24.39], [3.61, 7.46, 23.29], [6.28, 6.43, 22.07], [5.4, 8.36, 21.07], [4.48, 5.64, 19.72], [3.48, 2.78, 18.81], [5.37, 3.79, 31.36], [8.0, 2.86, 30.3], [5.37, 3.78, 29.08], [6.25, 1.94, 27.9], [7.12, 4.71, 26.7], [6.24, 1.94, 25.61], [8.0, 2.87, 24.39], [5.36, 3.8, 23.28], [7.94, 2.96, 22.06], [7.1, 4.72, 20.61], [6.21, 1.98, 19.73], [5.49, 8.44, 18.83], [0.09, 5.63, 31.36], [2.73, 4.71, 30.3], [0.1, 5.63, 29.08], [0.97, 3.78, 27.9], [1.85, 6.55, 26.7], [0.97, 3.79, 25.61], [2.73, 4.71, 24.39], [0.09, 5.63, 23.26], [2.69, 4.84, 22.06], [1.86, 6.54, 20.59], [0.95, 3.81, 19.85], [0.11, 1.04, 18.77], [1.85, 1.94, 31.36], [4.49, 1.02, 30.3], [1.86, 1.94, 29.08], [2.73, 0.09, 27.9], [3.61, 2.86, 26.7], [2.73, 0.1, 25.61], [4.49, 1.02, 24.39], [1.83, 1.95, 23.32], [4.49, 1.02, 22.11], [3.58, 2.91, 21.05], [2.76, 0.05, 19.77], [1.94, 6.37, 18.18], [7.12, 0.1, 31.36], [0.97, 8.4, 30.3], [7.13, 0.1, 29.08], [8.0, 7.47, 27.9], [0.09, 1.02, 26.7], [8.0, 7.48, 25.61], [0.97, 8.4, 24.39], [7.14, 0.1, 23.32], [1.03, 8.31, 22.06], [0.09, 1.02, 21.04], [8.02, 7.47, 19.86], [7.0, 4.95, 18.22]], "relaxed_positions_A": [[2.2, 1.16, 7.04], [8.79, 3.47, 8.02], [0.0, 1.16, 9.52], [2.19, 3.46, 10.36], [8.7, 1.28, 12.84], [2.13, 3.9, 13.95], [2.11, 1.36, 14.78], [4.4, 3.75, 16.21], [2.2, 5.77, 7.04], [8.79, 8.08, 8.02], [0.0, 5.77, 9.52], [2.19, 8.07, 10.36], [8.77, 5.9, 12.96], [2.13, 8.03, 13.84], [2.09, 6.03, 15.85], [4.21, 8.49, 16.28], [6.59, 1.16, 7.04], [4.39, 3.47, 8.02], [4.4, 1.16, 9.52], [6.59, 3.46, 10.36], [4.36, 1.29, 12.84], [6.6, 3.75, 13.78], [6.52, 1.35, 15.02], [-0.03, 3.56, 16.4], [6.59, 5.77, 7.04], [4.39, 8.08, 8.02], [4.4, 5.77, 9.52], [6.59, 8.07, 10.36], [4.33, 5.91, 12.94], [6.49, 8.19, 13.67], [6.51, 6.03, 15.37], [8.65, 8.36, 16.23], [3.7, 7.2, 31.43], [6.34, 6.28, 30.36], [3.71, 7.2, 29.15], [4.58, 5.35, 27.97], [5.46, 8.12, 26.77], [4.58, 5.36, 25.68], [6.34, 6.28, 24.45], [3.69, 7.18, 23.42], [6.91, 5.11, 21.38], [5.79, 7.42, 21.38], [4.46, 5.25, 19.86], [3.57, 2.43, 18.93], [5.46, 3.51, 31.43], [8.1, 2.59, 30.36], [5.47, 3.51, 29.15], [6.34, 1.66, 27.97], [7.22, 4.43, 26.77], [6.34, 1.67, 25.68], [8.1, 2.59, 24.45], [5.43, 3.51, 23.43], [7.97, 2.79, 22.13], [7.18, 4.47, 19.1], [6.33, 1.64, 19.93], [5.54, 8.01, 19.09], [0.19, 5.36, 31.43], [2.83, 4.43, 30.36], [0.19, 5.35, 29.15], [1.07, 3.51, 27.97], [1.94, 6.28, 26.77], [1.07, 3.51, 25.68], [2.82, 4.44, 24.45], [0.2, 5.38, 23.42], [2.79, 4.55, 22.15], [1.96, 6.27, 20.67], [1.05, 3.51, 20.08], [0.29, 0.87, 18.91], [1.94, 1.67, 31.43], [4.58, 0.75, 30.36], [1.95, 1.66, 29.15], [2.82, -0.18, 27.97], [3.7, 2.59, 26.77], [2.82, -0.17, 25.68], [4.58, 0.75, 24.45], [1.94, 1.67, 23.41], [4.69, 0.54, 22.13], [3.72, 2.56, 21.2], [2.86, -0.2, 20.03], [1.98, 6.22, 18.26], [7.22, -0.18, 31.43], [1.07, 8.12, 30.36], [7.22, -0.18, 29.15], [8.1, 7.2, 27.97], [0.19, 0.74, 26.77], [8.1, 7.2, 25.68], [1.06, 8.12, 24.45], [7.25, -0.18, 23.43], [1.12, 8.01, 22.15], [0.17, 0.77, 21.18], [8.24, 7.26, 19.87], [6.37, 6.2, 17.7]], "largest_force_eV_per_A": 0.033}, "notes_on_the_results": {"warnings": ["The joined cell has rearranged, moving an atom of Si in YSi₂ by 2.1 Å, and another search could end elsewhere."]}, "run_times": ["structure search with the learned potential PET-MAD and D3 (92 atoms): 133 s on 16 vCPUs (AMD EPYC).", "r²SCAN+rVV10 relaxation of a slab in our DFT code, 2 runs (60 to 92 atoms): 99 to 169 s each on 16 vCPUs (AMD EPYC).", "r²SCAN+rVV10 single point of a slab in our DFT code, 2 runs (60 to 92 atoms): 29 to 266 s each on 16 vCPUs (AMD EPYC).", "r²SCAN+rVV10 relaxation of a slab in our DFT code (32 atoms): 39 s on 16 vCPUs (AMD EPYC).", "r²SCAN+rVV10 single point of a slab in our DFT code (32 atoms): 90 s on 16 vCPUs (AMD EPYC)."]}